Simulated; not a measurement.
{"formula": "Sc2PuCl6", "space_group": "C2/m", "property": "effective masses", "method": {"name": "r²SCAN+rVV10 without spin–orbit coupling or phonons, as the bare bands' conductivity masses, averaged over each edge's carriers at 300 K", "program": "The DFT code and BoltzTraP2 26.3.1"}, "notes": ["A carrier's mass is the harmonic mean over directions.", "The distance to the next band is the least at one k-point, among the states within 0.1 eV of the edge.", "The moments are held in their order, which a real crystal may have lost at 300 K. Another order, even of nearly the same energy, can halve or double a heavy mass.", "Values are capped at 50 mₑ. A heavier mass is only rough, and the interpolation's noise can make it far too light.", "In reality an actinide's 5f bands are much changed by spin–orbit coupling and by correlation, which are left out, so the figures for any edge that is made of them are only a rough guide.", "The remaining notes are on the crystal's structure and ground state.", "A partly filled 5f shell has several states in r²SCAN, and a calculation can end in one that is up to 0.1 eV per atom above the lowest, with another gap and another ranking of the magnetic orders.", "r²SCAN puts the filled 5f levels of plutonium too high and the empty ones too low, so the real gap may be much wider than r²SCAN's, as it was by 1.5 to 2 eV in our tests of three dioxides.", "r²SCAN+rVV10 can choose the wrong magnetic order, or give one to a crystal that really has none."], "caution": "Some of these results are doubtful; see the notes after them.", "values": {"electron_mass_mₑ": 5.1, "electron_masses_by_direction_mₑ": {"along b": 2.2, "at 26° from the normal to the ab plane": 8.1, "along [10−1]": "over 50"}, "electron_mass_within_layers_mₑ": 3.4, "electron_density_of_states_mass_mₑ": 7.8, "effective_density_of_conduction_states_at_300_K_per_cm3": 5.5e+20, "distance_to_the_next_conduction_band_of_its_spin_eV": 0.01, "hole_mass_mₑ": 3.1, "hole_masses_by_direction_mₑ": {"along a": 1.7, "along b": 2.6, "normal to the ab plane": "over 50"}, "hole_mass_within_layers_mₑ": 4.0, "hole_density_of_states_mass_mₑ": 2.6, "effective_density_of_valence_states_at_300_K_per_cm3": 1.1e+20, "distance_to_the_next_valence_band_of_its_spin_eV": 0.18}, "structure": {"cell": {"a": 14.366, "b": 3.59, "c": 9.028, "beta": 110.57}, "sites": [["Sc", "4i", 0.3465, 0, 0.6909], ["Pu", "2a", 0, 0, 0], ["Cl", "4i", 0.0293, 0, 0.3275], ["Cl", "4i", 0.2921, 0, 0.3745], ["Cl", "4i", 0.3439, 0, 0.97]], "relaxed_in": "r²SCAN+rVV10", "starting_structure": "a calculated one from the Alexandria database"}, "ground_state": {"method": "r²SCAN+rVV10", "program": "dft", "energy_above_hull_meV_per_atom": 58, "magnetic_order": "antiferromagnetic"}, "notes_on_the_results": {"notes": ["Electrons: 2.18 mₑ along b, 8.07 at 26° from the normal to the ab plane and 450 along [10−1], with a harmonic mean of 5.13. Within the layers the mass runs from 2.18 mₑ along b to 8.07 at 25° from the normal to the ab plane, with a harmonic mean of 3.43. Their density-of-states mass, with all bands and valleys, is 7.84 mₑ. At the edge's own wavevector, the next band of its spin lies 0.11 eV higher. Among the states within 0.1 eV of the edge, that vertical distance falls to about 0.01 eV.", "Holes: 1.70 mₑ along a, 2.57 along b and 210 normal to the ab plane, with a harmonic mean of 3.05. Within the layers the mass runs from 2.57 mₑ along b to 8.91 at 25° from the normal to the ab plane, with a harmonic mean of 3.98. Their density-of-states mass, with all bands and valleys, is 2.64 mₑ. At the edge's own wavevector, the next band of its spin lies 0.26 eV lower. Among the states within 0.1 eV of the edge, that vertical distance falls to about 0.18 eV.", "The gap of these bands, 0.34 eV, is well under HSE06's, 0.63, so their edges may be other states than the real ones, or have other shapes.", "The magnetic cell is twice as large as the crystal's primitive cell. That folds the bands, so the next band can be the same one, brought from another wavevector.", "The remaining notes are on the crystal's structure and ground state.", "The ground state's moments on plutonium are the spins alone, without the orbital moments that spin–orbit coupling brings. The real moments on plutonium, and their order, may be quite different, or they may vanish."], "on_the_method": {"known_error": "We have no test on magnets or on bands as narrow as its electrons' and holes', whose masses depend strongly on the functional, and whose real carriers often hop as small polarons."}}, "run_times": {"this_property": ["r²SCAN+rVV10 single point with band energies, 5 runs (18 atoms, 108 k-points, spin-polarised): from 64 s (bands at 43 k-points) to 2.8 min (bands at 320 k-points) on 16 vCPUs (Intel Xeon), summing to 11 min.", "BoltzTraP2, band interpolation and Boltzmann transport (18 atoms, 16 bands, 535 irreducible k-points): 10 s on 4 vCPUs (AMD EPYC).", "Together these used 2.9 vCPU-hours."]}}